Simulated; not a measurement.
{"formula": "Hf2TeS6", "space_group": "C2/m", "property": "point defect", "of": {"defect": "Te on Hf's site"}, "method": {"name": "r²SCAN+rVV10 supercell at one k-point, searched from several starting structures in PBEsol, corrected for its size, and set against HSE06's band edges", "program": "VASP 6.6.1, with our DFT code for the band edges and the permittivity, and pydefect 0.10.1 for the correction"}, "notes": ["Charges from +2 to 0 were calculated, in a supercell of 54 atoms whose images lie 11.0 Å apart. There, at one mean-value k-point, away from Γ, VASP relaxed ten defect structures with PBEsol, and then, with r²SCAN+rVV10, the best at each charge that the defect held. A relaxation stops, often at its first step in the second functional, once it is predicted to gain under 4 meV more in the first or 8 meV in the second, and that gain is counted. One that runs out of steps may have up to 50 meV left. The size correction (after Kumagai and Oba) uses a static permittivity of 5 to 137 by axis.", "The remaining notes are on the crystal's structure and ground state.", "The gap in r²SCAN+rVV10 is typically 20 to 30% too narrow, by our tests."], "caution": "Some of these results are doubtful; see the notes after them.", "structure": {"cell": {"a": 16.123, "b": 3.676, "c": 7.354, "beta": 102.36}, "sites": [["Hf", "4i", 0.3307, 0, 0.6625], ["Te", "2a", 0, 0, 0], ["S", "4i", 0.1673, 0, 0.0951], ["S", "4i", 0.1698, 0, 0.5785], ["S", "4i", 0.4932, 0, 0.7389]], "relaxed_in": "r²SCAN+rVV10", "starting_structure": "a calculated one from the Alexandria database"}, "values": {"host_band_gap_eV": 1.75, "stable_charges": [0], "further_charges_may_be_stable": true, "transition_levels": [], "formation_energy_with_fermi_level_at_valence_band_top_eV": {"+1": 0.31, "0": 0.15}, "formation_energy_with_fermi_level_in_mid_gap_eV": 0.15, "growth_for_these_energies": {"favours_the_defect": "most", "chemical_potentials_from_elements_at_0_K_eV": {"Te": 0.0, "Hf": -5.57}, "in_equilibrium_with": ["the phases into which the crystal would decompose, in its place", "elemental S", "elemental Te", "solid HfS₃ from the Materials Project"]}, "opposite_growth": {"chemical_potentials_from_elements_at_0_K_eV": {"Te": 0.0, "Hf": -5.11}, "in_equilibrium_with": ["the phases into which the crystal would decompose, in its place", "elemental Te", "solid HfS₃ from the Materials Project", "solid HfS₂ from the Materials Project"], "adds_to_formation_energy_eV": 0.46}}, "ground_state": {"method": "r²SCAN+rVV10", "program": "our DFT code", "energy_above_hull_meV_per_atom": 71, "magnetic_order": "none"}, "notes_on_the_results": {"notes": ["Aligned by the mean electrostatic potential, HSE06's valence-band top lies 0.18 eV below r²SCAN+rVV10's, and its conduction-band bottom 0.21 eV above r²SCAN+rVV10's, whose gap is 1.36 eV with the supercell's settings. These values leave out spin–orbit coupling, which hardly changes the ground state's gap. Unless it is said below, a deep level stays put while those edges move, so its depth changes by that edge's shift.", "The defect is neutral at every Fermi level, with no level in the gap. No positive state was found to be stable in the gap (though the crossing (+1/0) lies only 0.16 eV inside the valence band).", "At a charge of 0, it has 6 S at 2.60 to 2.66 Å, where Hf had 6 S at 2.55 Å.", "These energies put the crystal 71 meV per atom above its competing phases of other formulas, so it is taken as level with them, which narrows the chemical potentials' range or fixes them.", "No run was made at a negative charge, since the search stops where PBEsol shows no level of the defect's own for more electrons, so such a state isn't ruled out.", "The charge +1 would be stable if its energy weren't taken to move with the valence-band top from r²SCAN to HSE06. In our runs HSE06 gave about two thirds of such defects a positive charge, so any level near that band may be wrong, and +1 may be stable.", "No growth is in equilibrium with so unstable a crystal. Its own atoms' chemical potentials are on average 0.07 eV higher than those that are used, and one element's may be many times that, which would shift the formation energies, but not the levels.", "At a charge of +1, where it isn't stable, the last carriers may be the band's own, which only so small a cell holds near the defect. Only the nearest neighbours are listed, so longer bonds may be left out."], "on_the_method": {"known_error": "This sort of defect wasn't checked systematically, but donors' levels deeper than 0.1 eV were 0.4 eV from measured ones on average, and anion vacancies' 0.6 eV; formation energies were 0.5 eV off for Schottky and Frenkel pairs, nearly all in halides, and a like calculation of neutral oxygen vacancies was 0.8 eV off."}}, "run_times": {"this_property": ["Our DFT code, r²SCAN single point, 2 runs (9 atoms): 9 s (36 k-points) and 13 s (200 k-points) on 4 vCPUs (AMD EPYC).", "Our DFT code, r²SCAN single point with band energies, 3 runs (9 atoms, 36 k-points): from 11 s (bands at 25 k-points) to 22 s (bands at 110 k-points) on 4 vCPUs (AMD EPYC), summing to 48 s.", "Our DFT code, HSE06 single point with band energies (9 atoms, 80 k-points, bands at 4 k-points): 97 s on 16 vCPUs (AMD EPYC).", "Our DFT code, r²SCAN single point with band energies (9 atoms, 96 k-points, bands at 4 k-points): 18 s on 4 vCPUs (Intel Xeon).", "Our DFT code, r²SCAN DFPT Γ-point phonons, permittivity and Born charges with their ground state (9 atoms, 80 k-points, further k-points of its own for the field's response): 38 s on 16 vCPUs (AMD EPYC).", "Our DFT code, r²SCAN DFPT Γ-point phonons with their ground state (9 atoms, 288 k-points): 74 s on 16 vCPUs (Intel Xeon).", "pydefect, finite-size charge corrections, 6 runs: 2 to 4 s each on 4 vCPUs, summing to 20 s.", "Its runs, timed or not, include those on the perfect crystal, and any on an element, but not those behind its hull of competing phases."]}}